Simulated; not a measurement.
{"formula": "C14H13BrF4N2O", "space_group": "P-1", "property": "Bader charges", "method": {"name": "r²SCAN+rVV10, with Bader's analysis of the density", "program": "our DFT code", "known_error": "In our tests on over 100 crystals, our DFT code's and VASP's mean charges of an element differed by 0.01 e in the median, and by about 0.3 e at most, in perchlorates, where our DFT code's match a calculation with all the electrons."}, "notes": ["Sites are numbered by element in the order of the structure's list, and are given only where an element's atoms differ by 0.05 e or more.", "A Bader charge is not an oxidation state: in a salt it's usually smaller, and in an alloy it also counts how the atoms share the space.", "Our own script averages the atoms' charges, and gives any maximum of the density on a bond between two like atoms of a non-metal or metalloid to those atoms.", "The remaining notes are on the crystal's structure and ground state.", "In a crystal of molecules, the gap in r²SCAN+rVV10 was typically 35 to 45% narrower than by G₀W₀ in our tests."], "structure": {"cell": {"a": 4.481, "b": 11.971, "c": 13.24, "alpha": 81.87, "beta": 82.57, "gamma": 88.81}, "sites": [["C", "2i", 0.0404, 0.3647, 0.2673], ["C", "2i", 0.0524, 0.656, 0.824], ["C", "2i", 0.0685, 0.697, 0.6378], ["C", "2i", 0.1144, 0.0794, 0.636], ["C", "2i", 0.09, 0.9669, 0.1386], ["C", "2i", 0.1077, 0.8468, 0.3111], ["C", "2i", 0.2126, 0.8707, 0.2057], ["C", "2i", 0.2396, 0.3549, 0.8343], ["C", "2i", 0.2586, 0.7408, 0.8254], ["C", "2i", 0.2776, 0.7811, 0.6404], ["C", "2i", 0.3701, 0.8021, 0.7317], ["C", "2i", 0.4211, 0.6901, 0.3238], ["C", "2i", 0.4775, 0.4087, 0.607], ["C", "2i", 0.4701, 0.2841, 0.7808], ["H", "2i", -0.0197, 1.0047, 0.3605], ["H", "2i", 0.0504, 0.3757, 0.7908], ["H", "2i", 0.1326, 0.0548, 0.8787], ["H", "2i", 0.0643, 0.0429, 0.1755], ["H", "2i", 0.079, 0.7155, 0.4847], ["H", "2i", 0.1739, 0.1144, 0.5558], ["H", "2i", 0.1552, 0.3108, 0.9098], ["H", "2i", 0.2375, 0.9851, 0.0663], ["H", "2i", 0.2979, 0.456, 0.6453], ["H", "2i", 0.3192, 0.0685, 0.6731], ["H", "2i", 0.3384, 0.4346, 0.845], ["H", "2i", 0.3343, 0.5339, 0.4211], ["H", "2i", 0.3989, 0.3804, 0.5402], ["O", "2i", 0.0322, 0.3257, 0.4471], ["N", "2i", 0.2126, 0.7566, 0.3672], ["N", "2i", 0.4224, 0.8055, 0.1624], ["Br", "2i", 0.3704, 0.774, 0.9499], ["F", "2i", 0.0596, 0.4078, 0.0891], ["F", "2i", 0.2429, 0.4463, 0.2648], ["F", "2i", 0.3865, 0.8448, 0.5521], ["F", "2i", 0.4294, 0.1154, 0.2723]], "relaxed_in": "r²SCAN+rVV10", "starting_structure": "a measured one from the Crystallography Open Database"}, "values": {"mean_charges_e": {"C": 0.38, "H": 0.1, "O": -1.22, "N": -1.31, "Br": 0.05, "F": -0.68}, "charges_of_unlike_sites_e": {"C1": 0.58, "C2": 0.63, "C3": 0.74, "C4": -0.02, "C5": -0.03, "C6": 0.56, "C7": 0.58, "C8": -0.02, "C9": 0.0, "C10": 0.58, "C11": 0.59, "C12": 0.54, "C13": -0.02, "C14": 0.56, "H1": 0.05, "H2": 0.03, "H3": 0.06, "H4": 0.04, "H5": 0.64, "H6": 0.06, "H7": 0.06, "H8": 0.04, "H9": 0.03, "H10": 0.05, "H11": 0.05, "H12": 0.06, "H13": 0.07}, "mean_basin_volumes_Å3": {"C": 8.7, "H": 6.0, "O": 16.7, "N": 14.2, "Br": 33.8, "F": 15.1}}, "ground_state": {"method": "r²SCAN+rVV10", "program": "our DFT code", "energy_above_hull_meV_per_atom": 331, "magnetic_order": "none"}, "notes_on_the_results": {"notes": ["The basins leave out 3% of the cell, where the density is under 0.001 electrons per bohr³."]}, "run_times": {"this_property": ["Our DFT code, r²SCAN+rVV10 single point with Bader charges (70 atoms, 72 k-points): 32 s on 16 vCPUs (AMD EPYC)."]}}